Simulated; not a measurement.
{"formula": "Pd4PtAu3", "space_group": "I4/mmm", "property": "plasma frequency and Fermi velocity", "method": {"name": "r²SCAN", "program": "The DFT code and BoltzTraP2 26.3.1", "known_error": "In our tests on 28 metals, its plasma frequencies missed the measured ones by 13% in the median and were mostly too high, most of all in the magnets Fe and FeSn, at 1.7 and 2.6 times the measured."}, "notes": ["BoltzTraP2 interpolated the bands from 2397 irreducible k-points. The sums over the Fermi surface are at 300 K, without spin–orbit coupling. The plasma frequency is Drude's, unscreened. All electrons are taken to have one mean free path λ, which isn't calculated. Correlations that make electrons heavier are left out.", "These are the figures of the magnetic order that is given, and can change much with that order.", "The remaining notes are on the crystal's structure and ground state.", "The magnetic orders were compared without spin–orbit coupling, which is strong on Pt, and can change which is lowest."], "caution": "The crystal's structure or ground state is in some doubt; see the notes after the results.", "values": {"plasma_frequency_eV": 5.53, "rms_fermi_velocity_1e5_m_per_s": 5.13, "resistivity_times_mean_free_path_1e-16_ohm_m2": 10.8, "lowest_plasma_frequency_eV": 5.27, "highest_plasma_frequency_eV": 5.66, "resistivity_times_mean_free_path_along_best_axis_1e-16_ohm_m2": 10.1, "resistivity_times_mean_free_path_along_worst_axis_1e-16_ohm_m2": 12.4, "spin_polarisation_of_current_percent": 20}, "structure": {"cell": {"a": 4.002, "c": 15.883}, "sites": [["Pd", "8g", 0, 0.5, 0.1228], ["Pt", "2a", 0, 0, 0], ["Au", "2b", 0, 0, 0.5], ["Au", "4e", 0, 0, 0.2498]], "relaxed_in": "r²SCAN", "starting_structure": "a calculated one from the Alexandria database"}, "ground_state": {"method": "r²SCAN", "program": "dft", "energy_above_hull_meV_per_atom": 34, "magnetic_order": "ferromagnetic", "kind_of_order_is_decided_in_this_method": false}, "notes_on_the_results": {"notes": ["The plasma frequency is 5.66 eV in the ab plane and 5.27 along c, with a root mean square of 5.53.", "The resistivity times λ is 10.1 × 10⁻¹⁶ Ω m² in the ab plane and 12.4 along c, with a harmonic mean of 10.8.", "The mean plasma frequency is 4.29 eV for the majority spin and 3.50 eV for the minority spin, which add in squares. In these sums the two spins have 0.24 and 0.47 states per eV and atom, with root-mean-square velocities of 6.80 and 3.99 × 10⁵ m/s. With one relaxation time, the current's spin polarisation is 20%, in favour of the majority spin.", "The remaining notes are on the crystal's structure and ground state.", "The magnetic order is undecided, since the lowest states are too close to rank with confidence. DFT often gives a metal weak moments that the real one lacks, so this one's may not be real.", "Spin–orbit coupling takes the ground state's density of states at the Fermi level from 0.69 to 0.94 per eV per atom. So large a change may come from a sharp peak, and is then unreliable.", "Spin–orbit coupling takes the ground state's largest spin moment from 0.33 to 0.15 μB."]}, "run_times": {"this_property": ["r²SCAN single point with band energies, 15 runs (8 atoms, 784 k-points, spin-polarised): from 14 s (bands at 60 k-points) to 36 s (bands at 320 k-points) on 16 vCPUs (AMD EPYC), summing to 6.8 min.", "BoltzTraP2, band interpolation and Boltzmann transport, 5 runs (8 atoms): from 26 s (17 bands, 60 irreducible k-points) to 87 s (18 bands, 2,397 irreducible k-points) on 4 vCPUs (AMD EPYC), summing to 3.8 min.", "Together these used 2.1 vCPU-hours."]}}